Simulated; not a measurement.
{"formula": "Cs2CeBr4Cl2", "space_group": "C2/m", "property": "lattice thermal conductivity", "of": {"temperature_K": 300}, "method": {"name": "the phonons' Boltzmann equation with three-phonon, four-phonon and isotope scattering, and wave-like tunnelling between branches, on forces from r²SCAN+rVV10", "program": "The DFT code, phono3py 4.13 and FourPhonon 1.3, with our own scripts for the force constants", "known_error": "In our test of r²SCAN near 300 K on 7 crystals with such strongly damped phonons, it was typically a factor of 1.4 from the measured value, and mostly too low."}, "notes": ["Br and Cl are ordered here on sites with like surroundings, over which a real sample may mix them at random. The conductivity is the ordered model's. Scattering by disorder is left out, so the disordered alloy's may be several times lower, above all where it mixes unlike masses.", "The conductivity is a mean over directions, for the perfect lattice as it is at 0 K, whether or not that survives to this temperature.", "The force constants were fitted to the forces in 158 randomly displaced supercells, with Born charges found by perturbation theory with r²SCAN.", "The strongest bonds set the cubic forces' share, which says little of a loosely held atom.", "The carriers' medians are weighted by the heat that each mode carries, and that of the free path needn't be the product of the other two. These medians follow whichever modes still carry the heat, so more scattering can raise them.", "Branches are counted from the lowest at each wavevector.", "The phonons' mesh has 1,170 wavevectors, and a listed mode's share of the heat is that of all its equivalent wavevectors together. The modes nearest Γ also stand for the longer waves that the mesh misses, so their shares, and those of the lowest frequencies, depend on the mesh. The four-phonon rates are sampled at random, so the lifetime and share of a mode that is scattered mostly that way can be far off.", "Tunnelling between branches is in the conductivity, and is left out of the shares of the heat and of the medians.", "Wavevectors q are in the reciprocal axes of the conventional cell.", "The remaining notes are on the crystal's structure and ground state.", "The gap of a halide in r²SCAN+rVV10 is typically 25 to 35% too narrow, by our tests."], "caution": "Some of these results are doubtful; see the notes after them.", "structure": {"cell": {"a": 13.144, "b": 7.739, "c": 6.198, "beta": 91.71}, "sites": [["Cs", "4i", 0.3305, 0, 0.7395], ["Ce", "2a", 0, 0, 0], ["Br", "8j", 0.0882, 0.2574, 0.755], ["Cl", "4i", 0.1655, 0, 0.2447]], "relaxed_in": "r²SCAN+rVV10", "starting_structure": "a calculated one from the Alexandria database"}, "values": {"conductivity_W_per_m_K": 0.33, "conductivity_by_axis_W_per_m_K": {"a": 0.35, "b": 0.35, "c": 0.3}, "isotopically_pure_conductivity_W_per_m_K": 0.34, "conductivity_in_100_nm_grains_W_per_m_K": 0.31, "conductivity_by_axis_within_one_100_nm_grain_W_per_m_K": {"a": 0.33, "b": 0.33, "c": 0.28}, "frequency_below_which_heat_is_carried_in_100_nm_grains_cm-1": {"50%": 29, "90%": 203}, "percent_of_heat_by_the_lowest_three_branches_in_100_nm_grains": 59, "lattice_thermal_diffusivity_mm2_per_s": 0.29, "isochoric_heat_capacity_MJ_per_m3_K": 1.15, "heat_carriers": {"median_free_path_nm": 3.4, "median_speed_km_per_s": 1.2, "median_lifetime_ps": 2.6, "percent_of_heat_capacity_that_carries_half_the_heat": 2.3}, "frequency_below_which_heat_is_carried_cm-1": {"50%": 27, "90%": 199}, "percent_of_heat_by_frequency_cm-1": {"0 to 25": 45, "25 to 50": 28, "50 to 75": 11, "75 to 100": 2, "100 to 125": 0, "125 to 150": 1, "150 to 175": 1, "175 to 200": 2, "200 to 225": 6, "over 225": 4}, "percent_of_heat_by_branch": {"1": 21, "2": 24, "3": 18, "4": 6, "5": 2, "6": 2, "7 to 27": 28}, "modes_that_carry_the_most_heat": [{"branch": 3, "at": "q = (1/5, 0, 0)", "equivalent_wavevectors": 2, "frequency_cm-1": 14, "speed_km_per_s": 2.6, "lifetime_ps": 17, "percent_of_heat": 2.4}, {"branch": 3, "at": "q = (0, 1/9, 0)", "equivalent_wavevectors": 2, "frequency_cm-1": 12, "speed_km_per_s": 2.5, "lifetime_ps": 20, "percent_of_heat": 2.4}, {"branch": 3, "at": "q = (0, 0, 1/13)", "equivalent_wavevectors": 2, "frequency_cm-1": 10, "speed_km_per_s": 2.5, "lifetime_ps": 19, "percent_of_heat": 1.8}, {"branch": 3, "at": "q = (0, 1/9, 1/13)", "equivalent_wavevectors": 4, "frequency_cm-1": 16, "speed_km_per_s": 2.4, "lifetime_ps": 7.6, "percent_of_heat": 1.3}, {"branch": 2, "at": "q = (1/5, 1/9, 0)", "equivalent_wavevectors": 4, "frequency_cm-1": 10, "speed_km_per_s": 1.4, "lifetime_ps": 20, "percent_of_heat": 1.2}, {"branch": 2, "at": "q = (0, 1/9, 1/13)", "equivalent_wavevectors": 4, "frequency_cm-1": 9, "speed_km_per_s": 1.4, "lifetime_ps": 20, "percent_of_heat": 1.2}, {"branch": 3, "at": "q = (1/5, 1/9, 0)", "equivalent_wavevectors": 4, "frequency_cm-1": 18, "speed_km_per_s": 2.5, "lifetime_ps": 5.2, "percent_of_heat": 1.0}, {"branch": 2, "at": "q = (0, 1/9, 0)", "equivalent_wavevectors": 2, "frequency_cm-1": 7, "speed_km_per_s": 1.5, "lifetime_ps": 22, "percent_of_heat": 0.9}], "heat_capacity_weighted_anharmonic_linewidth_percent_of_frequency": 7.5, "that_linewidth_without_four_phonon_scattering_percent": 4.4, "cubic_forces_at_classical_thermal_displacements_percent_of_harmonic": 25, "four_phonon_percent_of_heat_carrying_phonons_scattering": 28, "tunnelling_percent_of_conductivity": 29}, "ground_state": {"method": "r²SCAN+rVV10", "program": "dft", "energy_above_hull_meV_per_atom": 5, "magnetic_order": "none"}, "notes_on_the_results": {"notes": ["The conductivity would be 35% higher without four-phonon scattering, and unchanged in the relaxation-time approximation.", "Our own correction for the longest sound waves, which phono3py's mesh samples poorly, gives 6% of the conductivity.", "The grains' walls are taken to scatter every phonon. The conductivity in grains includes 0.10 W/(m K) of tunnelling, which was calculated again with the walls' scattering added to the modes' widths. The values by axis within one grain include tunnelling.", "Tunnelling isn't calculated again for the mean values without four-phonon scattering and with one isotope of each element, but is held at 0.10 W/(m K).", "By the fitted force constants, the lowest optical mode at Γ is 23 cm⁻¹, with 60% of its kinetic energy on Br, 20% on Cl and 20% on Cs; and the lowest mode of the waves that double the cell, at the zone-boundary point q = (1, 0, 0), is 19 cm⁻¹, moving the atoms mostly along c, with 48% of its kinetic energy on Br, 23% on Cs and 20% on Ce. Under 40 cm⁻¹ the fit can be off by tens of cm⁻¹, and can hide a weak instability. A mode can be low because its atoms are heavy, so these shares needn't show which atom is held most loosely.", "At 300 K its phonons are strongly damped. Heat then also shifts their frequencies, which is left out, and can change the value by a third or more.", "A separate calculation of its harmonic spectrum, by frozen waves, found no imaginary mode at its own wavevectors."]}, "run_times": {"this_property": ["Drawing of randomly displaced supercells: 1 s on 4 vCPUs (AMD EPYC).", "r²SCAN+rVV10 single point, 162 runs: from 7 s (27 atoms, 9 k-points) to 52 s (36 atoms, 12 k-points) on 16 vCPUs, summing to 41 min.", "r²SCAN DFPT permittivity and Born charges with their ground state (9 atoms, 80 k-points, 96-point k-mesh for the field's response in a reduced basis, 8×8×8 k-mesh for the sum of the electric susceptibility): 2.8 min on 16 vCPUs (Intel Xeon).", "phono3py and FourPhonon, phonon Boltzmann transport with three-phonon scattering and randomly sampled four-phonon processes, after a fit of force constants to given forces (9 atoms, 1,170 three-phonon q-points): 5.5 min on 16 vCPUs (AMD EPYC).", "Together these used 13 vCPU-hours."]}}